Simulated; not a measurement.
{"material": "amorphous B₀.₆Ti₀.₄O₁.₇ on GaAs", "family": "amorphous insulators on silicon, germanium and other cubic channels", "design": {"channel": "GaAs", "host": "B", "guest": "Ti", "share": 0.4, "nitrogen": 0}, "what": "one cell of amorphous B₀.₆Ti₀.₄O₁.₇", "formula": "Ti17B26O73", "method": "Quenched from the melt with the learned potential PET-MAD, which also gave the vibrations, and relaxed with its cell in r²SCAN (our DFT code). The gap with vibrations is from one snapshot, so its difference from the gap at rest is noisy. A gap is at Γ. It passes over one filled level for every 20 anions, and up to as many empty ones that are spread over fewer than ten atoms. The optical permittivity is from r²SCAN in VASP.", "check_against_measurements": {"summary": "This method failed its check, against internal photoemission from one group on 12 channels and photoemission from seven groups on silicon. Between channels, a change in the insulator's conduction edge over the channel's valence edge was 0.68 eV off (root mean square), where 0.5 was allowed and predicting no change gives 0.70. A change of insulator was 0.69 eV off for electrons, against 0.64, and 0.87 for holes, against 0.92. Without silica, both were about twice as far off as predicting no change. Against internal photoemission, the conduction edges of insulators other than silica lay 0.5 eV too low on silicon, on average, and 0.5 eV too high on germanium. Barriers for holes were 0.7 eV too high on average, and Al₂O₃'s and HfO₂'s on silicon 0.9 to 2.3 eV too high. Nine of the alloy channels weren't compared, SiGe among them. The channel's gap, which the barrier for electrons subtracts, is unchecked, as are the density, the permittivity and the bonds.", "properties": {}}, "caveats": ["By our own rule, a cell is partly crystallised if its cations' strongest Bragg peak is over half a perfect crystal's. Glassy ones have 0.15 to 0.4 of it, and some lie between.", "The hybrid's gaps of these glasses can miss those of real films by about 2 eV either way. Silica's is 9.9 eV against a measured 8.9 (Afanas'ev and Stesmans, 2000)."], "quench_ps": 14.7, "partly_crystallised": false, "density_g_cm3": 2.397, "optical_permittivity_zz": 2.973, "gap_ev": {"r2scan": 3.86, "hse06": 5.103, "dielectric_dependent_pbe0": 6.771, "dielectric_dependent_pbe0_with_vibrations": 6.461}, "cations": {"B": {"anions_around": 3.038, "median_bond_angstrom": 1.37}, "Ti": {"anions_around": 4.882, "median_bond_angstrom": 1.838}}, "largest_force_left_ev_angstrom": 0.056, "structure_from_learned_potential": {"lattice_angstrom": [[11.592, 0.0, 0.0], [0.0, 11.592, 0.0], [0.0, 0.0, 11.592]], "sites_fractional": [["O", 0.5185, 0.3892, 0.8547], ["Ti", 0.7629, 0.2753, 0.6874], ["O", 0.7988, 0.1545, 0.326], ["B", 0.2326, 0.1676, 0.8462], ["B", 0.8526, 0.9423, 0.5408], ["O", 0.4632, 0.409, 0.2326], ["O", 0.6313, 0.9394, 0.7549], ["B", 0.566, 0.4407, 0.2834], ["B", 0.3479, 0.1128, 0.6817], ["O", 0.1595, 0.3142, 0.6236], ["O", 0.7901, 0.8843, 0.6163], ["O", 0.0803, 0.8878, 0.6134], ["O", 0.1719, 0.0944, 0.2859], ["O", 0.1278, 0.6991, 0.8065], ["Ti", 0.4074, 0.6724, 0.025], ["O", 0.0667, 0.5149, 0.5783], ["O", 0.5442, 0.7631, 0.0308], ["B", 0.0995, 0.0171, 0.9215], ["O", 0.7656, 0.6342, 0.0972], ["O", 0.318, 0.4373, 0.5718], ["O", 0.6287, 0.5304, 0.2421], ["Ti", 0.7083, 0.7769, 0.7106], ["O", 0.9399, 0.4382, 0.0186], ["B", 0.3305, 0.5069, 0.6663], ["O", 0.5191, 0.9282, 0.5115], ["O", 0.371, 0.4041, 0.9959], ["B", 0.5691, 0.8759, 0.0609], ["B", 0.7795, 0.9357, 0.0969], ["O", 0.3136, 0.1907, 0.7641], ["Ti", 0.3543, 0.3413, 0.1474], ["O", 0.7357, 0.5056, 0.9071], ["B", 0.238, 0.723, 0.4312], ["Ti", 0.1974, 0.4056, 0.88], ["O", 0.99, 0.0254, 0.8777], ["O", 0.2583, 0.288, 0.4482], ["B", 0.8831, 0.0049, 0.9221], ["O", 0.9661, 0.763, 0.1647], ["O", 0.7639, 0.6488, 0.6361], ["O", 0.2884, 0.4795, 0.7725], ["O", 0.8176, 0.7006, 0.332], ["Ti", 0.101, 0.8462, 0.1226], ["O", 0.9197, 0.269, 0.6153], ["Ti", 0.0225, 0.3852, 0.6549], ["O", 0.9632, 0.6073, 0.8956], ["B", 0.249, 0.6731, 0.2267], ["O", 0.274, 0.0711, 0.5995], ["B", 0.8621, 0.602, 0.679], ["B", 0.0939, 0.5737, 0.4826], ["O", 0.7051, 0.1303, 0.7093], ["O", 0.1277, 0.9629, 0.0212], ["O", 0.2129, 0.3343, 0.2146], ["O", 0.6527, 0.0361, 0.4047], ["Ti", 0.4814, 0.0727, 0.1955], ["B", 0.6946, 0.1036, 0.315], ["O", 0.225, 0.7938, 0.1939], ["O", 0.6786, 0.914, 0.0423], ["O", 0.3445, 0.8724, 0.6929], ["O", 0.546, 0.7466, 0.6802], ["O", 0.7488, 0.2977, 0.4971], ["B", 0.7096, 0.0303, 0.7705], ["Ti", 0.8788, 0.1995, 0.4577], ["O", 0.0507, 0.4024, 0.8117], ["O", 0.2792, 0.8275, 0.4651], ["O", 0.1439, 0.6799, 0.4916], ["O", 0.1094, 0.9857, 0.4447], ["O", 0.392, 0.6087, 0.649], ["Ti", 0.4921, 0.924, 0.6644], ["O", 0.34, 0.6296, 0.1501], ["O", 0.0136, 0.2475, 0.3903], ["B", 0.0144, 0.6634, 0.8037], ["B", 0.5779, 0.4401, 0.7645], ["B", 0.7161, 0.378, 0.4141], ["O", 0.139, 0.6015, 0.2002], ["O", 0.869, 0.0574, 0.5299], ["O", 0.1118, 0.7264, 0.0054], ["O", 0.7301, 0.7391, 0.8592], ["O", 0.875, 0.4864, 0.7013], ["O", 0.6041, 0.374, 0.3745], ["B", 0.4674, 0.4465, 0.942], ["Ti", 0.7867, 0.5692, 0.2547], ["B", 0.5415, 0.9967, 0.4195], ["Ti", 0.8978, 0.8302, 0.2853], ["O", 0.2003, 0.2535, 0.92], ["O", 0.5645, 0.5572, 0.746], ["O", 0.1871, 0.0597, 0.8539], ["Ti", 0.1602, 0.2453, 0.3347], ["O", 0.9549, 0.5352, 0.2091], ["O", 0.3002, 0.7146, 0.9195], ["O", 0.4845, 0.9458, 0.1002], ["O", 0.7892, 0.014, 0.8552], ["O", 0.1568, 0.5003, 0.9952], ["O", 0.4566, 0.0243, 0.3418], ["O", 0.7903, 0.9169, 0.2138], ["B", 0.182, 0.7131, 0.9105], ["B", 0.0391, 0.9138, 0.5087], ["B", 0.2461, 0.3451, 0.5504], ["Ti", 0.0255, 0.568, 0.0502], ["O", 0.0403, 0.9362, 0.2606], ["O", 0.9318, 0.8771, 0.4636], ["O", 0.825, 0.3015, 0.8271], ["O", 0.3978, 0.1926, 0.1412], ["O", 0.6283, 0.1189, 0.217], ["O", 0.4588, 0.0755, 0.6862], ["O", 0.9501, 0.6788, 0.707], ["B", 0.4981, 0.6363, 0.6899], ["B", 0.1079, 0.0064, 0.3271], ["O", 0.2826, 0.6617, 0.3423], ["O", 0.5105, 0.5537, 0.9781], ["B", 0.0555, 0.5545, 0.2689], ["Ti", 0.6809, 0.6338, 0.9716], ["Ti", 0.2382, 0.9169, 0.5891], ["Ti", 0.8788, 0.4425, 0.8757], ["O", 0.8741, 0.973, 0.0368], ["O", 0.7944, 0.4526, 0.3677], ["O", 0.6399, 0.3747, 0.6925], ["O", 0.0656, 0.5227, 0.38]]}, "structure_after_r2scan": {"lattice_angstrom": [[11.824, -0.412, -0.037], [-0.412, 11.452, 0.37], [-0.037, 0.37, 11.603]], "sites_fractional": [["O", 0.5127, 0.3951, 0.8733], ["Ti", 0.7576, 0.2752, 0.6902], ["O", 0.7859, 0.1942, 0.3259], ["B", 0.2426, 0.1689, 0.8323], ["B", 0.8673, 0.9395, 0.528], ["O", 0.454, 0.4239, 0.264], ["O", 0.6406, 0.9212, 0.7388], ["B", 0.5608, 0.4507, 0.3064], ["B", 0.3604, 0.0926, 0.6901], ["O", 0.1537, 0.3083, 0.6416], ["O", 0.809, 0.8806, 0.6126], ["O", 0.0919, 0.8618, 0.6058], ["O", 0.1683, 0.1092, 0.2798], ["O", 0.1323, 0.6856, 0.8113], ["Ti", 0.4065, 0.6671, 0.0292], ["O", 0.0391, 0.4826, 0.5357], ["O", 0.5021, 0.795, 0.0474], ["B", 0.0902, 0.0236, 0.9149], ["O", 0.7661, 0.6254, 0.0923], ["O", 0.3201, 0.4227, 0.5751], ["O", 0.625, 0.5424, 0.257], ["Ti", 0.7205, 0.7664, 0.6975], ["O", 0.9421, 0.4087, 0.0284], ["B", 0.3336, 0.5013, 0.6582], ["O", 0.5033, 0.9434, 0.508], ["O", 0.3813, 0.4539, 0.0113], ["B", 0.5525, 0.9026, 0.0701], ["B", 0.772, 0.9528, 0.1062], ["O", 0.3301, 0.1812, 0.7562], ["Ti", 0.3503, 0.377, 0.1625], ["O", 0.7455, 0.4835, 0.906], ["B", 0.2491, 0.7054, 0.4378], ["Ti", 0.1895, 0.4071, 0.8696], ["O", 0.9819, 0.037, 0.8769], ["O", 0.2413, 0.2732, 0.4651], ["B", 0.875, 0.015, 0.9211], ["O", 0.9581, 0.7749, 0.1582], ["O", 0.7772, 0.6375, 0.6377], ["O", 0.2843, 0.4871, 0.7643], ["O", 0.8115, 0.7077, 0.3284], ["Ti", 0.1032, 0.8391, 0.1194], ["O", 0.9155, 0.2528, 0.6182], ["Ti", 0.0162, 0.3712, 0.6525], ["O", 0.9649, 0.587, 0.899], ["B", 0.2462, 0.6683, 0.2267], ["O", 0.2893, 0.0486, 0.6072], ["B", 0.8673, 0.5802, 0.677], ["B", 0.085, 0.581, 0.4792], ["O", 0.7081, 0.1218, 0.6978], ["O", 0.1185, 0.963, 0.0141], ["O", 0.211, 0.3571, 0.2281], ["O", 0.6379, 0.0656, 0.4032], ["Ti", 0.4741, 0.1086, 0.188], ["B", 0.6813, 0.141, 0.314], ["O", 0.2265, 0.789, 0.191], ["O", 0.6678, 0.9203, 0.0648], ["O", 0.3525, 0.8392, 0.6866], ["O", 0.5624, 0.7357, 0.6596], ["O", 0.7483, 0.3043, 0.5124], ["B", 0.7127, 0.0183, 0.7609], ["Ti", 0.8748, 0.211, 0.4562], ["O", 0.0437, 0.3969, 0.8108], ["O", 0.2855, 0.8172, 0.4571], ["O", 0.1776, 0.6428, 0.5201], ["O", 0.1253, 0.98, 0.4405], ["O", 0.4064, 0.5986, 0.6319], ["Ti", 0.4965, 0.9084, 0.6603], ["O", 0.3329, 0.6223, 0.156], ["O", 0.0098, 0.2605, 0.3889], ["B", 0.0213, 0.6428, 0.8044], ["B", 0.5742, 0.4268, 0.7734], ["B", 0.713, 0.3824, 0.4255], ["O", 0.1335, 0.5918, 0.201], ["O", 0.8732, 0.0554, 0.5012], ["O", 0.1099, 0.7176, 0.0069], ["O", 0.7459, 0.7333, 0.8478], ["O", 0.867, 0.4603, 0.6982], ["O", 0.5997, 0.3794, 0.3965], ["B", 0.4784, 0.4707, 0.9478], ["Ti", 0.7819, 0.5767, 0.2543], ["B", 0.5285, 0.0182, 0.4143], ["Ti", 0.9022, 0.8378, 0.2809], ["O", 0.2235, 0.2587, 0.9015], ["O", 0.5727, 0.5414, 0.7302], ["O", 0.1762, 0.0674, 0.8422], ["Ti", 0.1545, 0.2512, 0.34], ["O", 0.9455, 0.5417, 0.2067], ["O", 0.2978, 0.7105, 0.9278], ["O", 0.4865, 0.9916, 0.0919], ["O", 0.7859, 0.003, 0.8493], ["O", 0.1582, 0.4854, 0.9961], ["O", 0.4478, 0.0442, 0.333], ["O", 0.7978, 0.9327, 0.2219], ["B", 0.1822, 0.7056, 0.9166], ["B", 0.0527, 0.902, 0.5039], ["B", 0.239, 0.333, 0.5632], ["Ti", 0.0314, 0.5428, 0.052], ["O", 0.0567, 0.9301, 0.2575], ["O", 0.9426, 0.8757, 0.4599], ["O", 0.8262, 0.2772, 0.8345], ["O", 0.3882, 0.2308, 0.1429], ["O", 0.6181, 0.1623, 0.2155], ["O", 0.4635, 0.0494, 0.7103], ["O", 0.9662, 0.6473, 0.7016], ["B", 0.5114, 0.623, 0.6731], ["B", 0.118, 0.0064, 0.3225], ["O", 0.274, 0.6488, 0.3441], ["O", 0.5363, 0.5792, 0.9663], ["B", 0.0377, 0.5825, 0.2678], ["Ti", 0.7024, 0.615, 0.9571], ["Ti", 0.2502, 0.8938, 0.585], ["Ti", 0.882, 0.4157, 0.8838], ["O", 0.8598, 0.0001, 0.0382], ["O", 0.7927, 0.4536, 0.3674], ["O", 0.6298, 0.3485, 0.7195], ["O", 0.0344, 0.6196, 0.3767]]}, "run_times": ["r²SCAN and HSE06 on the channel's crystal in our DFT code (8 atoms): 46 s on 16 vCPUs (Intel Xeon).", "melt, quench and vibrations of the glass with PET-MAD, 6 runs (116 atoms): 2,432 to 7,744 s each on 4 vCPUs (AMD EPYC).", "r²SCAN relaxation of the glass in our DFT code, 6 runs (116 atoms): 230 to 611 s each on 16 vCPUs (AMD EPYC, Intel Xeon).", "levels of the glass in our DFT code, once with HSE06 and twice with dielectric-dependent PBE0, 6 runs (116 atoms): 297 to 753 s each on 16 vCPUs (AMD EPYC, Intel Xeon).", "melt and quench of the insulator on the channel with PET-MAD, 10 runs (254 atoms): 1,194 to 2,046 s each on 16 vCPUs (AMD EPYC, Intel Xeon).", "r²SCAN relaxation of the stack in our DFT code, 10 runs (254 atoms): 349 to 674 s each on 16 vCPUs (AMD EPYC, Intel Xeon)."]}